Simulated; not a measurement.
{"molecule": "Ru(O2CH)2", "what": "How bis(formato)ruthenium ionises, takes up an electron and breaks into ions, in the gas", "formula": "C2H2O4Ru", "ligands": {"O2CH": "formato"}, "about": "Each species is calculated as one molecule in vacuum, in its lowest form found. Molecules are chosen to fill series, and some have never been made.", "series": ["The ions of M(O2CH)2, in the gas", "The ions of RuX2, in the gas", "The ions of Ru(O2CH)ₙ, in the gas", "Ions by the loss of O2CH from M(O2CH)2, in the gas", "Ions by the loss of X from RuX2, in the gas", "Ions by the loss of O2CH from Ru(O2CH)ₙ, in the gas"], "method": {"program": "PySCF 2.15.1, with density fitting. Our own code converges most of its orbitals, by direct minimisation, moves the atoms, and does some of its sums in a faster order.", "structures": "Relaxed in ωB97X-D3(BJ) and def2-TZVP (def2-SVP on C and H past 12 atoms), with core potentials beyond Kr, and with diffuse s and p functions for an anion. Differences of its forces gave the harmonic vibrations. Hirshfeld's charges and spins rest on spherical, spin-restricted Hartree–Fock atoms in their ground configurations, with fractional fillings.", "search": "A neutral's shapes, conformers and spins were searched with the learned potential OrbMol-v2, and then with DFT. Each ion was relaxed in its likely spins, first in def2-SVP, from the neutral's structure, from forms that the potential proposed and, with up to 8 atoms, from stretched and bent ones. It's the lowest form that any start reached, even if its bonds changed. Other isomers weren't searched for, and may lie lower.", "energies": "Differences of single points on those structures, with all electrons and scalar relativity (X2C), in x2c-TZVPPall with diffuse s, p and d functions (on H, x2c-TZVPall with a diffuse s). Each electronic state is the lowest found in ωB97X-D3(BJ), and the other methods start from it. Open shells are unrestricted, and so is a singlet where that was found to lower it. The main method is ωB97M-V, whose VV10 term is added after convergence, and B2GP-PLYP is a double hybrid. Each species has the spin that is lowest in ωB97M-V, unless all three other functionals put another lower. PBE0, and r²SCAN more so, tend to spread a hole or an extra electron too widely, which makes such ions too stable. An anion counts only if it holds its electron, in ωB97M-V and at its own structure, since the energy of one that doesn't depends on the basis.", "CCSD(T)": "On BHandHLYP's determinant of the same state, in x2c-QZVPPall with diffuse s to f functions (on H, x2c-TZVPPall with diffuse s and p). The empty orbitals are cut to the natural ones with fillings over about 10⁻⁴, and MP2 adds the rest. The valence is correlated, with the outer core of groups 1 to 12 and the filled d shell of groups 13 and 14. It isn't extrapolated to a complete basis.", "shared_terms": "Every method's value includes the same spin–orbit shift, from two-component X2C with Boettger's screening, in a split-valence basis, with 30% exact and 70% non-collinear Slater exchange, whose spin part is scaled where a transition metal's spin would otherwise change. In tests that scaling itself lowered a state by up to 0.14 eV (2% of an ionisation energy), and which states had it isn't recorded. The shift can also miss much of a degenerate level's lowering, which matters most in small radicals of heavy metals. Adiabatic values and thresholds are for 0 K, with the same unscaled zero-point energies. Vertical ones have none. An affinity is positive where the anion lies below the neutral.", "neutrals_whose_search_was_refined_in_PBE0-D3(BJ)_in_dft": ["O2CH"]}, "checks_against_measurements": ["On 24 measured vertical ionisation energies of transition metals' compounds (d⁰ and d¹⁰ halides and oxides, metallocenes and two carbonyls), ωB97M-V is off by a mean of 0.22 eV (2.3%), which passes the limit of 5% that was set beforehand, as do its trends. It had no case like this one, so this counts as unchecked.", "On 23 measured adiabatic ionisation energies of transition metals' compounds (small oxides, carbonyls, Cp compounds and three monofluorides), ωB97M-V is off by a mean of 0.22 eV (2.9%), which passes the limit of 5% that was set beforehand, as do its trends. It had no case like this one, so this counts as unchecked.", "On 36 measured adiabatic electron affinities of transition metals' compounds (mostly oxides and carbonyls, with only two halides), ωB97M-V is off by a mean of 0.20 eV (9.8%), which passes the limit of 12% that was set beforehand, as do its trends. It had no case like this one, so this counts as unchecked.", "On 14 measured vertical detachment energies (two thirds of them of metal halides' closed-shell anions), ωB97M-V is off by a mean of 0.13 eV (2.7%), but that is too few to judge. It gave no value for 1 more. Its mean signed error is -2.0%, and its largest is 0.22 eV. Its differences between related molecules are 17% off, and 5 of the 5 that are clearly not zero have the right sign. The other methods' mean errors are PBE0-D3(BJ) 11.1% on 14, r²SCAN-D4 15.0% on 14, B2GP-PLYP-D3(BJ) 5.4% on 14, CCSD(T) 1.2% on 14.", "On 16 measured thresholds of dissociative ionisation (of halomethanes, three hydrides and three carbonyls), ωB97M-V is off by a mean of 0.25 eV (2.1%), which passes the limit of 3% that was set beforehand, as do its trends. It had no case like this one, so this counts as unchecked.", "Vertical affinities and the other thresholds have no check of their own."], "check_of_the_search": "120 of these molecules, of up to 25 atoms, were drawn at random and calculated again from other starts, with twice the search. Of 63 main-group ones, 59 kept their ionisation energies and adiabatic affinity within 0.05 eV (about 0.5% of an ionisation energy), and in 1 a value changed by over 0.2 eV or only one search found the ion. Of 57 with a transition metal, 54 kept their ionisation energies and adiabatic affinity within 0.05 eV (about 0.5% of an ionisation energy), and in none a value changed by over 0.2 eV or only one search found the ion.", "check_in_a_second_code": "Psi4 1.11 repeated ωB97M-V's single points for 56 small molecules drawn at random, from its own first guess and with no search for the electronic state. Of 99 adiabatic ionisation energies and affinities, 88 agree within 0.02 eV (about 0.2% of an ionisation energy, or 1% of an affinity), and 9 differ by over 0.1 eV. In 8 of those Psi4's total energies are the higher, as they would be if it stopped in a higher state. The median difference is 0.3 meV. ", "doubts": ["Some of these results are doubtful; see the notes after them."], "ionisation": {"vertical_ionisation_energy": {"eV": {"ωB97M-V": 8.9, "PBE0-D3(BJ)": 8.71, "r²SCAN-D4": 8.54, "B2GP-PLYP-D3(BJ)": 8.76, "CCSD(T)": 8.76}, "agreement": "They agree on its sign, and span 0.36 eV (4% of ωB97M-V's).", "of_which_eV": {"spin–orbit": 0.0}}, "adiabatic_ionisation_energy": {"eV": {"ωB97M-V": 8.7, "PBE0-D3(BJ)": 8.52, "r²SCAN-D4": 8.39, "B2GP-PLYP-D3(BJ)": 8.58, "CCSD(T)": 8.57}, "agreement": "They agree on its sign, and span 0.31 eV (4% of ωB97M-V's).", "of_which_eV": {"zero-point": -0.02, "spin–orbit": 0.01}}, "the_ion's_relaxation_from_the_neutral's_structure_in_ωB97M-V_eV": -0.19, "the_orbital_that_is_emptied_in_ωB97M-V": {"percent_on": {"Ru 4d": 91, "C 2p": 6}, "rms_radius_Å": 1.2, "without_that_electron_it_is_a": "quartet"}}, "attachment": {"vertical_electron_affinity": {"eV": {"ωB97M-V": 1.27, "PBE0-D3(BJ)": 1.16, "r²SCAN-D4": 1.25, "B2GP-PLYP-D3(BJ)": 1.38, "CCSD(T)": 1.39}, "agreement": "They agree on its sign, and span 0.23 eV (18% of ωB97M-V's).", "of_which_eV": {"spin–orbit": -0.01}}, "adiabatic_electron_affinity": {"eV": {"ωB97M-V": 1.43, "PBE0-D3(BJ)": 1.24, "r²SCAN-D4": 1.29, "B2GP-PLYP-D3(BJ)": 1.47, "CCSD(T)": 1.47}, "agreement": "They agree on its sign, and span 0.23 eV (16% of ωB97M-V's).", "of_which_eV": {"zero-point": 0.05, "spin–orbit": 0.0}}, "anion's_vertical_detachment_energy": {"eV": {"ωB97M-V": 1.5, "PBE0-D3(BJ)": 1.35, "r²SCAN-D4": 1.39, "B2GP-PLYP-D3(BJ)": 1.56, "CCSD(T)": 1.58}, "agreement": "They agree on its sign, and span 0.23 eV (15% of ωB97M-V's).", "of_which_eV": {"spin–orbit": -0.01}}, "the_ion's_relaxation_from_the_neutral's_structure_in_ωB97M-V_eV": -0.11, "the_extra_electron's_orbital_in_the_relaxed_anion_in_ωB97M-V": {"percent_on": {"Ru 4d": 73, "Ru 5s": 22}, "rms_radius_Å": 1.5, "without_that_electron_it_is_a": "triplet"}}, "breaking": {"a_threshold_is": "The least energy that an electron has to bring, for two parts at rest in their lowest forms. An ion can appear later than that, since no barrier or rate of breaking is calculated, and attachment happens only at the molecule's resonances, which aren't calculated either. A negative threshold means that the step gives out energy. To break a bond into neutrals or an ion pair, an electron usually has to excite the molecule first, which can take several eV more than the energy given. Only the breaks that are listed were calculated, and another, such as one within a ligand or the loss of H2 or HX, may need less.", "breaks": [{"parts": [{"species": "Ru(O2CH)", "name": "(formato)ruthenium", "spins": {"Ru(O2CH)": "quartet", "Ru(O2CH)⁺": "triplet", "Ru(O2CH)⁻": "quintet"}, "in_ωB97M-V_eV": {"adiabatic ionisation energy": 7.81, "adiabatic electron affinity": 0.95}}, {"species": "O2CH", "name": "the neutral radical of the formato ligand", "spins": {"O2CH": "doublet", "O2CH⁺": "singlet", "O2CH⁻": "singlet"}, "in_ωB97M-V_eV": {"adiabatic ionisation energy, to O2CH⁺ (rearranged)": 7.45, "adiabatic electron affinity": 3.5}, "notes": ["O2CH⁺ has 1 stretched or broken C–H bond (1.91 Å) and 1 new O–H contact at a bonding distance (0.99 Å).", "In the search's def2-SVP, the lowest form with the neutral's bonds is a triplet 4.2 eV higher, which may not be a minimum."]}], "thresholds": [{"bond dissociation energy at 0 K": "Ru(O2CH)2 → Ru(O2CH) + O2CH", "eV": {"ωB97M-V": 4.49, "PBE0-D3(BJ)": 4.38, "r²SCAN-D4": 4.45, "B2GP-PLYP-D3(BJ)": 4.58, "CCSD(T)": 4.72}, "agreement": "They agree on its sign, and span 0.34 eV (8% of ωB97M-V's).", "of_which_eV": {"zero-point": -0.21, "spin–orbit": -0.06}}, {"dissociative ionisation": "e⁻ + Ru(O2CH)2 → Ru(O2CH)⁺ + O2CH + 2 e⁻", "eV": {"ωB97M-V": 12.29, "PBE0-D3(BJ)": 12.16, "r²SCAN-D4": 12.15, "B2GP-PLYP-D3(BJ)": 12.45, "CCSD(T)": 12.51}, "agreement": "They agree on its sign, and span 0.36 eV (3% of ωB97M-V's).", "of_which_eV": {"zero-point": -0.18, "spin–orbit": -0.04}, "dissociation_energy_of_Ru(O2CH)2⁺_into_these_in_ωB97M-V_eV": 3.59}, {"dissociative ionisation": "e⁻ + Ru(O2CH)2 → Ru(O2CH) + O2CH⁺ (rearranged) + 2 e⁻", "eV": {"ωB97M-V": 11.93, "PBE0-D3(BJ)": 12.03, "r²SCAN-D4": 12.25, "B2GP-PLYP-D3(BJ)": 11.94, "CCSD(T)": 12.14}, "agreement": "They agree on its sign, and span 0.32 eV (3% of ωB97M-V's).", "of_which_eV": {"zero-point": -0.11, "spin–orbit": -0.06}, "dissociation_energy_of_Ru(O2CH)2⁺_into_these_in_ωB97M-V_eV": 3.23}, {"dissociative attachment": "e⁻ + Ru(O2CH)2 → Ru(O2CH)⁻ + O2CH", "eV": {"ωB97M-V": 3.54, "PBE0-D3(BJ)": 3.3, "r²SCAN-D4": 3.22, "B2GP-PLYP-D3(BJ)": 3.49, "CCSD(T)": 3.53}, "agreement": "They agree on its sign, and span 0.32 eV (9% of ωB97M-V's).", "of_which_eV": {"zero-point": -0.22, "spin–orbit": 0.0}, "dissociation_energy_of_Ru(O2CH)2⁻_into_these_in_ωB97M-V_eV": 4.97}, {"dissociative attachment": "e⁻ + Ru(O2CH)2 → Ru(O2CH) + O2CH⁻", "eV": {"ωB97M-V": 0.99, "PBE0-D3(BJ)": 1.05, "r²SCAN-D4": 1.24, "B2GP-PLYP-D3(BJ)": 0.97, "CCSD(T)": 1.15}, "agreement": "They agree on its sign, and span 0.27 eV (27% of ωB97M-V's).", "of_which_eV": {"zero-point": -0.15, "spin–orbit": -0.06}, "dissociation_energy_of_Ru(O2CH)2⁻_into_these_in_ωB97M-V_eV": 2.42}, {"ion pair": "e⁻ + Ru(O2CH)2 → Ru(O2CH)⁺ + O2CH⁻ + e⁻", "eV": {"ωB97M-V": 8.8, "PBE0-D3(BJ)": 8.83, "r²SCAN-D4": 8.95, "B2GP-PLYP-D3(BJ)": 8.84, "CCSD(T)": 8.94}, "agreement": "They agree on its sign, and span 0.15 eV (2% of ωB97M-V's).", "of_which_eV": {"zero-point": -0.12, "spin–orbit": -0.04}}]}], "notes": ["In ωB97M-V the lowest dissociative ionisation here is e⁻ + Ru(O2CH)2 → Ru(O2CH) + O2CH⁺ (rearranged) + 2 e⁻, at 11.93 eV. Another is lower in r²SCAN-D4.", "Of the thresholds given, the lowest whose ion keeps its own bonds is e⁻ + Ru(O2CH)2 → Ru(O2CH)⁺ + O2CH + 2 e⁻, at 12.29 eV.", "In ωB97M-V the lowest dissociative attachment here is e⁻ + Ru(O2CH)2 → Ru(O2CH) + O2CH⁻, at 0.99 eV. It's the lowest in the other methods too."]}, "structures": [{"species": "Ru(O2CH)2", "spin": "triplet", "⟨S²⟩_in_ωB97M-V": 2.0, "spins_relaxed": ["singlet", "triplet", "quintet"], "starts_relaxed": {"by the learned potential": 102, "by DFT": 3}, "in_ωB97X-D3(BJ)": {"parts": [{"part": "Ru", "count": 1, "Hirshfeld_charge_e": 0.58, "Hirshfeld_spin": 1.89}, {"part": "O2CH", "count": 2, "distances_Å": {"Ru–O": [2.088, 2.088]}, "Hirshfeld_charge_e": -0.29, "Hirshfeld_spin": 0.06}], "angles_degrees": {"O–Ru–O": [62, 118, 180]}, "zero_point_energy_eV": 1.327, "atoms_Å": "Ru 0.000 0.000 0.000; O 1.487 0.299 -1.435; C 0.753 -0.253 -2.303; O -0.383 -0.670 -1.940; H 1.091 -0.367 -3.340; O -1.485 -0.303 1.436; C -0.751 0.249 2.304; O 0.384 0.668 1.940; H -1.089 0.361 3.341"}}, {"species": "Ru(O2CH)2⁺", "spin": "quartet", "⟨S²⟩_in_ωB97M-V": 3.76, "spins_relaxed": ["doublet", "quartet", "sextet"], "electronic_energies_of_other_low_spins_over_this_one_eV": {"doublet": {"ωB97M-V": 0.18, "PBE0-D3(BJ)": 0.29, "r²SCAN-D4": 0.24, "B2GP-PLYP-D3(BJ)": 0.29}}, "starts_relaxed": {"by the learned potential": 60, "by DFT": 6}, "in_ωB97X-D3(BJ)": {"parts": [{"part": "Ru", "count": 1, "Hirshfeld_charge_e": 0.98, "Hirshfeld_spin": 2.67}, {"part": "O2CH", "count": 2, "distances_Å": {"Ru–O": [2.01, 2.012]}, "Hirshfeld_charge_e": 0.01, "Hirshfeld_spin": 0.17}], "angles_degrees": {"O–Ru–O": [64, 116, 180]}, "zero_point_energy_eV": 1.31, "atoms_Å": "Ru 0.000 0.000 0.000; O 1.464 0.273 -1.352; C 0.734 -0.237 -2.265; O -0.420 -0.612 -1.868; H 1.067 -0.345 -3.300; O -1.463 -0.274 1.351; C -0.735 0.239 2.265; O 0.419 0.612 1.870; H -1.071 0.347 3.299"}}, {"species": "Ru(O2CH)2⁻", "spin": "doublet", "⟨S²⟩_in_ωB97M-V": 0.75, "spins_relaxed": ["doublet", "quartet"], "electronic_energies_of_other_low_spins_over_this_one_eV": {"quartet": {"ωB97M-V": 0.06, "PBE0-D3(BJ)": -0.06, "r²SCAN-D4": 0.05, "B2GP-PLYP-D3(BJ)": -0.02}}, "starts_relaxed": {"by the learned potential": 44, "by DFT": 5}, "in_ωB97X-D3(BJ)": {"parts": [{"part": "Ru", "count": 1, "Hirshfeld_charge_e": 0.05, "Hirshfeld_spin": 0.97}, {"part": "O2CH", "count": 2, "distances_Å": {"Ru–O": [2.16, 2.16]}, "Hirshfeld_charge_e": -0.52, "Hirshfeld_spin": 0.01}], "angles_degrees": {"O–Ru–O": [61, 119, 180]}, "zero_point_energy_eV": 1.28, "atoms_Å": "Ru 0.000 0.000 0.000; O -0.349 0.245 -2.117; C 0.770 -0.282 -2.342; O 1.505 -0.669 -1.398; H 1.113 -0.408 -3.386; O 0.346 -0.248 2.118; C -0.771 0.282 2.341; O -1.504 0.671 1.397; H -1.116 0.407 3.385"}}], "notes_on_the_results": {"doubts": ["The methods disagree on the spin of Ru(O2CH)2⁻: the quartet is lower in PBE0-D3(BJ) and B2GP-PLYP-D3(BJ), by up to 0.06 eV. The relaxed Ru(O2CH)2⁻ is taken as the doublet in every method."]}, "run_times": ["search over shapes, conformers and spins, with the learned potential OrbMol-v2, 2 runs (5 to 9 atoms): 27 to 62 s each on 4 vCPUs (AMD EPYC, Intel Xeon).", "ωB97X-D3(BJ) relaxations of a neutral species, with its vibrations, and its single points in four functionals and with spin–orbit coupling, and its ions at that structure, its Hartree–Fock orbitals and its dipole in small fields, in PySCF (9 atoms): 1,195 s on 8 vCPUs (AMD EPYC).", "CCSD(T) in a quadruple-zeta basis, in PySCF, 6 runs (9 atoms): 2,252 to 4,323 s each on 32 vCPUs (AMD EPYC, Intel Xeon).", "search over the ions' shapes, conformers and spins, with the learned potential OrbMol-v2, 3 runs (4 to 9 atoms): 30 to 82 s each on 4 vCPUs (AMD EPYC).", "ωB97X-D3(BJ) relaxations of a cation, with its vibrations, and its single points in four functionals and with spin–orbit coupling, in PySCF (9 atoms): 1,192 s on 8 vCPUs (AMD EPYC).", "ωB97X-D3(BJ) relaxations of an anion, with its vibrations, and its single points in four functionals and with spin–orbit coupling, in PySCF (9 atoms): 2,257 s on 8 vCPUs (AMD EPYC).", "ωB97X-D3(BJ) relaxations of a neutral species, with its vibrations, and its single points in four functionals and with spin–orbit coupling, and its ions at that structure, its Hartree–Fock orbitals and its dipole in small fields, in PySCF, 2 runs (4 to 5 atoms): 156 to 1,393 s each on 4 vCPUs (AMD EPYC).", "CCSD(T) in a quadruple-zeta basis, in PySCF, 6 runs (5 atoms): 317 to 526 s each on 16 vCPUs (AMD EPYC, Intel Xeon).", "ωB97X-D3(BJ) relaxations of a cation, with its vibrations, and its single points in four functionals and with spin–orbit coupling, in PySCF, 2 runs (4 to 5 atoms): 100 to 825 s each on 4 vCPUs (AMD EPYC, Intel Xeon).", "ωB97X-D3(BJ) relaxations of an anion, with its vibrations, and its single points in four functionals and with spin–orbit coupling, in PySCF, 2 runs (4 to 5 atoms): 104 to 681 s each on 4 vCPUs (AMD EPYC).", "CCSD(T) in a quadruple-zeta basis, in PySCF, 3 runs (4 atoms): 13 to 82 s each on 4 vCPUs (AMD EPYC)."]}